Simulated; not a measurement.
{"formula": "MnGaCl5", "space_group": "C2/c", "property": "effective masses", "method": {"name": "r²SCAN+U+rVV10 without spin–orbit coupling or phonons, as the bare bands' conductivity masses, averaged over each edge's carriers at 300 K", "program": "The DFT code and BoltzTraP2 26.3.1"}, "notes": ["A carrier's mass is the harmonic mean over directions.", "The distance to the next band is the least at one k-point, among the states within 0.1 eV of the edge.", "The moments are held in their order, which a real crystal may have lost at 300 K. Another order, even of nearly the same energy, can halve or double a heavy mass.", "These masses can depend strongly on the U, and with the same U two codes differed by a quarter in one of our tests. Real carriers in such a crystal may hop as small polarons, which are left out.", "Coordinates of k are in the reciprocal axes of the conventional cell.", "The remaining notes are on the crystal's structure and ground state.", "In our tests on five chlorides and bromides, the gap in r²SCAN with a U was up to 1.5 eV too narrow.", "r²SCAN+U+rVV10 can choose the wrong magnetic order, or give one to a crystal that really has none."], "caution": "Some of these results are doubtful; see the notes after them.", "values": {"electron_mass_mₑ": 0.62, "electron_masses_by_direction_mₑ": {"at 6° from c": 0.53, "at 6° from the normal to the bc plane": 0.62, "along b": 0.73}, "electron_density_of_states_mass_mₑ": 0.6, "effective_density_of_conduction_states_at_300_K_per_cm3": 1.2e+19, "conduction_bottom_at": "Γ", "distance_to_the_next_conduction_band_of_its_spin_eV": 0.58, "hole_mass_mₑ": 3.7, "hole_masses_by_direction_mₑ": {"at 5° from c": 1.6, "at 5° from the normal to the bc plane": 9.9, "along b": 12}, "hole_density_of_states_mass_mₑ": 4.6, "effective_density_of_valence_states_at_300_K_per_cm3": 2.5e+20, "valence_top_at": "zone-boundary point k = (0.5, 0.5, −0.5)", "distance_to_the_next_valence_band_of_its_spin_eV": 0.37}, "structure": {"cell": {"a": 9.655, "b": 9.168, "c": 9.329, "beta": 118.34}, "sites": [["Mn", "4a", 0, 0, 0], ["Ga", "4e", 0, 0.4043, 0.25], ["Cl", "4e", 0, 0.9258, 0.25], ["Cl", "8f", 0.0264, 0.2791, 0.4605], ["Cl", "8f", 0.2009, 0.446, 0.8408]], "relaxed_in": "r²SCAN+U+rVV10 (U = 1.7 eV on Mn)", "starting_structure": "a calculated one from the Alexandria database"}, "ground_state": {"method": "r²SCAN+U+rVV10", "program": "dft", "energy_above_hull_meV_per_atom": 49, "magnetic_order": "antiferromagnetic"}, "notes_on_the_results": {"on_the_method": {"known_error": "We have no test on magnets or on bands as narrow as its holes', whose masses depend strongly on the functional and the U, and whose real carriers often hop as small polarons."}}, "run_times": {"this_property": ["r²SCAN+U+rVV10 single point with band energies, 5 runs (14 atoms, 128 k-points, spin-polarised): from 39 s (bands at 258 k-points) to 1.9 min (bands at 73 k-points) on 16 vCPUs, summing to 4.8 min.", "BoltzTraP2, band interpolation and Boltzmann transport (14 atoms, 6 bands, 584 irreducible k-points): 7 s on 4 vCPUs (Intel Xeon).", "Together these used 76 vCPU-minutes."]}}